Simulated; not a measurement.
{"series": "SiClOCH(CH2N(CH3)2)(CH3)* → SiOCH(CH2N(CH3)2)(CH3)* + Cl*, on the clean faces of conductors", "what_changes": "the face", "about": "These values are gathered from the members' own records, and the series may have further members that aren't given here. A pair of members is compared in the methods that have both. The methods disagree on it if two put it in opposite orders, each by more than any stated margin, and it's otherwise too close to tell if one is within that margin. Signs are counted likewise. A percentage is null where the mean size is within the margin. Agreement between methods doesn't show that they're right.", "quantities": [{"quantity": "the reaction's energy, in eV", "methods_and_checks": ["Plane-wave PAW DFT. rev-vdW-DF2 made the structures and vibrations, from starts that learned potentials proposed, and r²SCAN+rVV10, optB88-vdW and RPBE are single points on those structures. optB88-vdW is close kin to rev-vdW-DF2, so their agreement shows little, and RPBE has no dispersion, so it binds large fragments too weakly. A star marks what is adsorbed. Each fragment is alone in its cell on a clean face, where a film that grows is crowded and rough. Energies are electronic, with no zero-point energy unless they say so. Against 9 binding energies of H, O and small molecules on Ru, Rh and Ir, derived from measurements, the mean absolute error was 0.33 eV (29% of the mean size) in rev-vdW-DF2, 0.49 (43%) in r²SCAN+rVV10, 0.33 (29%) in optB88-vdW and 0.29 (25%) in RPBE. In rev-vdW-DF2, all of them were too strong. RPBE's error is mostly that of NH₃ and two alkanes, which it binds too weakly or not at all. In rev-vdW-DF2, 7 differences between them of over 0.2 eV (0.61 on average) were 25% off, and 100% had the right sign. So rev-vdW-DF2 missed our pass mark (0.2 eV and 25%, with differences under 50% off and 85% right in sign). Trends between faces are barely tested. No measured case had a halogen, a precursor or a large ligand, or was on Mo or a compound."], "members": [{"member": "NiSi(010)", "rev-vdW-DF2": -0.17, "r²SCAN+rVV10": -0.15, "optB88-vdW": -0.11, "RPBE": -0.34}, {"member": "NiSi(111)", "rev-vdW-DF2": -0.72, "r²SCAN+rVV10": -0.92, "optB88-vdW": -0.6, "RPBE": -0.77}, {"member": "NiSi₂(111)", "rev-vdW-DF2": -0.18, "r²SCAN+rVV10": -0.16, "optB88-vdW": -0.2, "RPBE": -0.2}, {"member": "δ-Ni₂Si(100)", "rev-vdW-DF2": -0.01, "r²SCAN+rVV10": -0.2, "optB88-vdW": 0.13, "RPBE": -0.02}], "agreement": {"margin": 0.05, "all methods but RPBE": {"on_each_member's_sign": {"agree": 3, "disagree": 1}, "on_each_pair's_order": {"agree": 3, "disagree": 0, "too_close_to_tell": 3}}, "all methods": {"on_each_member's_sign": {"agree": 3, "disagree": 1}, "on_each_pair's_order": {"agree": 3, "disagree": 1, "too_close_to_tell": 2}}, "r²SCAN+rVV10 against rev-vdW-DF2": {"on_each_member's_sign": {"agree": 3, "disagree": 0, "too_close_to_tell": 1}, "on_each_pair's_order": {"agree": 3, "disagree": 0, "too_close_to_tell": 3}, "mean_difference": -0.0875, "mean_absolute_difference_as_percent_of_the_mean_size": 39.8, "mean_absolute_difference_in_changes_between_members_as_percent_of_their_mean_size": 40.7}, "optB88-vdW against rev-vdW-DF2": {"on_each_member's_sign": {"agree": 3, "disagree": 0, "too_close_to_tell": 1}, "on_each_pair's_order": {"agree": 5, "disagree": 0, "too_close_to_tell": 1}, "mean_difference": 0.075, "mean_absolute_difference_as_percent_of_the_mean_size": 31.5, "mean_absolute_difference_in_changes_between_members_as_percent_of_their_mean_size": 25.2}, "RPBE against rev-vdW-DF2": {"on_each_member's_sign": {"agree": 3, "disagree": 0, "too_close_to_tell": 1}, "on_each_pair's_order": {"agree": 5, "disagree": 0, "too_close_to_tell": 1}, "mean_difference": -0.0625, "mean_absolute_difference_as_percent_of_the_mean_size": 23.1, "mean_absolute_difference_in_changes_between_members_as_percent_of_their_mean_size": 23.8}}}, {"quantity": "the barrier, as the rise from the reactants to the highest of them, the top and the products, in eV", "methods_and_checks": ["Plane-wave PAW DFT. rev-vdW-DF2 made the structures and vibrations, from starts that learned potentials proposed, and r²SCAN+rVV10, optB88-vdW and RPBE are single points on those structures. optB88-vdW is close kin to rev-vdW-DF2, so their agreement shows little, and RPBE has no dispersion, so it binds large fragments too weakly. A star marks what is adsorbed. Each fragment is alone in its cell on a clean face, where a film that grows is crowded and rough. Energies are electronic, with no zero-point energy unless they say so. Against 15 barriers of small molecules on Ru, Rh, Ir and NiAl, derived from measurements (three are those of functionals that match molecular beams, one of them RPBE), the mean absolute error was 0.41 eV (46% of the mean size) in rev-vdW-DF2, 0.50 (55%) in r²SCAN+rVV10, 0.35 (39%) in optB88-vdW and 0.16 (18%) in RPBE. On average rev-vdW-DF2 put the 7 from the gas 0.56 eV (77%) too low, the 5 splittings on the surface 0.29 eV (31%) too low and the 3 recombinations 0.28 eV (22%) too high. In rev-vdW-DF2, 29 differences between them of over 0.2 eV (0.87 on average) were 58% off, and 86% had the right sign. So rev-vdW-DF2 missed our pass mark (0.2 eV and 25%, with differences under 50% off and 85% right in sign). RPBE met it. Trends between faces are barely tested. No measured case had a halogen, a precursor or a large ligand, or was on Mo or a silicide."], "members": [{"member": "NiSi(010)", "note": "The top moves an atom of the slab by 1.47 Å, so it doesn't simply lie on the face as that was cut.", "rev-vdW-DF2": 0.36, "r²SCAN+rVV10": 0.42, "optB88-vdW": 0.37, "RPBE": 0.4}, {"member": "NiSi(111)", "rev-vdW-DF2": 0.46, "r²SCAN+rVV10": 0.42, "optB88-vdW": 0.53, "RPBE": 0.55}, {"member": "NiSi₂(111)", "rev-vdW-DF2": 0.25, "r²SCAN+rVV10": 0.34, "optB88-vdW": 0.24, "RPBE": 0.18}, {"member": "δ-Ni₂Si(100)", "rev-vdW-DF2": 0.44, "r²SCAN+rVV10": 0.41, "optB88-vdW": 0.54, "RPBE": 0.58}], "agreement": {"margin": 0.05, "all methods but RPBE": {"on_each_member's_sign": {"agree": 4, "disagree": 0}, "on_each_pair's_order": {"agree": 3, "disagree": 0, "too_close_to_tell": 3}}, "all methods": {"on_each_member's_sign": {"agree": 4, "disagree": 0}, "on_each_pair's_order": {"agree": 3, "disagree": 0, "too_close_to_tell": 3}}, "r²SCAN+rVV10 against rev-vdW-DF2": {"on_each_member's_sign": {"agree": 4, "disagree": 0}, "on_each_pair's_order": {"agree": 3, "disagree": 0, "too_close_to_tell": 3}, "mean_difference": 0.02, "mean_absolute_difference_as_percent_of_the_mean_size": 14.6, "mean_absolute_difference_in_changes_between_members_as_percent_of_their_mean_size": 67.6}, "optB88-vdW against rev-vdW-DF2": {"on_each_member's_sign": {"agree": 4, "disagree": 0}, "on_each_pair's_order": {"agree": 5, "disagree": 0, "too_close_to_tell": 1}, "mean_difference": 0.0425, "mean_absolute_difference_as_percent_of_the_mean_size": 12.6, "mean_absolute_difference_in_changes_between_members_as_percent_of_their_mean_size": 54.9}, "RPBE against rev-vdW-DF2": {"on_each_member's_sign": {"agree": 4, "disagree": 0}, "on_each_pair's_order": {"agree": 5, "disagree": 0, "too_close_to_tell": 1}, "mean_difference": 0.05, "mean_absolute_difference_as_percent_of_the_mean_size": 22.5, "mean_absolute_difference_in_changes_between_members_as_percent_of_their_mean_size": 95.8}}}]}